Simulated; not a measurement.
{"material": "A free film of β (C2/m) Ga2O3 with (-201) faces, 4 layers of cations thick, at its crystal's own lattice, bare", "series": ["A free film of β (C2/m) Ga2O3 with (-201) faces, at its crystal's own lattice, bare. What changes is the thickness."], "method": "Plane-wave PAW DFT in VASP 6.6.1, with static nuclei and a 600 eV cutoff, on a neutral periodic film of Ga8O12 with 14 Å of vacuum and a dipole correction. It was cut from the crystal's r²SCAN+rVV10 structure (indexed on a cell of 12.246, 3.042 and 5.813 Å at 90.0°, 103.8° and 90.0°), with a face of 3.042 × 7.527 Å at 78.3°. Energies are on a 4×2 k-mesh that is shifted off Γ. Levels are on a 6×2 one with Γ, which can miss a band's edge, and so are HSE06's energies, as differences from r²SCAN+rVV10's. One-shot HSE06 is HSE06's energy and levels on r²SCAN+rVV10's orbitals, without self-consistency. There is no vibrational energy, substrate or electrode. The learned potential PET-MAD, with an electrostatic term of ours, relaxed 159 arrangements of a face on 1 cut between the layers of cations, with the inside held, and then 18 whole films. With its steps, r²SCAN+rVV10 relaxed 3 structures, and this is the lowest that keeps the phase. The others ended +0.00 and +0.19 eV from it. One that only DFT keeps may have little or no barrier against leaving its phase. No larger cell was searched, and no other phase unless the film fell into it. Every atom was free, with no symmetry. The other functionals' values are single points on that structure and on its crystal's. By our own marks, a film keeps its phase if at most a twentieth of its middle layers' bonds break, as few are new, and as vectors they lie within 0.35 Å of the crystal's on average. A bond that moves by over 1.2 Å counts as broken.", "known_errors": ["r²SCAN+rVV10's bare surface energies, as means over Wulff shapes, against 17 measured on oxides, nearly all by calorimetry on powders: 28% off on average (our mark is 25%), and 7 are too large in size; the changes between them are 79% off (mark 50%), and 37 of 49 go the right way. This missed our marks. The measurements disagree too: monoclinic ZrO2 has 3.45 J/m² by its heat of solution (Radha et al., 2009), and 1.93 by that of adsorbing water (Drazin and Castro, 2015).", "r²SCAN+rVV10's shifts of the outer atoms, against 18 from diffraction on TiO2, Al2O3, MgO and ZnO: 64% off on average (our mark is 40%), and 12 are too large in size; 16 of 18 have the right sign. This missed our marks.", "The crystals' ionisation energies in HSE06, one-shot or self-consistent, against 9 from photoemission on oxides and GaN: 7% off on average (our mark is 10%), and 3 are too large in size; the changes between them are 71% off (mark 50%), and 24 of 27 go the right way. This missed our marks.", "A search with twice the effort, from another seed, found a lower form, by over 0.02 J/m², in 0 of 40 bare films that keep their phase. The largest gain was 0.00 J/m², or 0% of their mean surface energy.", "The records give the forms so found, but a film with no such start may have missed as much.", "In PBEsol, Quantum ESPRESSO's energies for each area differ from VASP's by 1.1% on average, in 82 of our bare films.", "On average over the 11 of our bare Ga2O3 films that had both, one-shot HSE06 differs from self-consistent HSE06 by 0.3% in the energy for each area, +0.09 eV (+1.2%) in the ionisation energy and +0.02 eV (+0.5%) in the gap."], "thickness_at_the_crystal's_density_nm": 0.94, "r²SCAN+rVV10_phase": "Of the 26 bonds that its middle has as cut, it has broken 0, and it has made 2 new. As vectors they lie 0.40 Å from the crystal's. The coordination there is 4.8. That fails our marks, as its faces' rearrangement reaches its middle. But we count it as keeping its phase, since each half lies within 0.2 Å of a face of our film of 6 layers, which passes them, and their surface energies agree within 0.05 J/m² in r²SCAN+rVV10.", "energies": {"about": "The film's energy over that of its crystal, for the area of its two faces, so it's their mean.", "surface_energy_J_per_m2": {"r²SCAN+rVV10": 1.311, "r²SCAN": 1.1, "PBEsol": 0.929, "LDA": 1.088, "one-shot HSE06": 0.96, "HSE06": 0.957, "spread_as_percent_of_the_main_value": 29}, "the_compound's_usual_phase": "β (C2/m)", "the_film's_energy_over_that_phase's_crystal_meV_per_cation": {"r²SCAN+rVV10": 458.7, "r²SCAN": 385.0, "PBEsol": 325.0, "LDA": 380.6, "one-shot HSE06": 335.7, "HSE06": 334.9}}, "r²SCAN+rVV10_stress": {"about": "The film's stress beyond its crystal's, as the mean of its two faces. It's positive where a face would shrink, and x is along the cell's first axis.", "surface_stress_N_per_m": {"xx": -2.81, "yy": -2.34, "xy": -0.01}}, "levels_eV": {"the_top's_vacuum_over_the_bottom's": {"r²SCAN+rVV10": 0.0, "r²SCAN": 0.0, "PBEsol": 0.0, "LDA": 0.0, "HSE06": 0.0}, "about_the_edges": "Against the vacuum beside each face. The film's own edges are its last filled and first empty levels, wherever in the film they lie. The crystal's edges are those of the bulk, placed by the mean potential at the middle layers' cations, so they leave out surface states and confinement.", "the_film's_own_edges": {"r²SCAN+rVV10": {"top": {"ionisation_energy": 8.0, "electron_affinity": 4.82}, "bottom": {"ionisation_energy": 8.0, "electron_affinity": 4.82}, "gap": 3.18}, "one-shot HSE06": {"top": {"ionisation_energy": 8.85, "electron_affinity": 4.5}, "bottom": {"ionisation_energy": 8.85, "electron_affinity": 4.5}, "gap": 4.35}, "HSE06": {"top": {"ionisation_energy": 8.82, "electron_affinity": 4.45}, "bottom": {"ionisation_energy": 8.81, "electron_affinity": 4.45}, "gap": 4.36}}, "the_crystal's_edges": {"r²SCAN+rVV10": {"top": {"ionisation_energy": 8.07, "electron_affinity": 5.13}, "bottom": {"ionisation_energy": 8.07, "electron_affinity": 5.13}, "gap": 2.94}, "one-shot HSE06": {"top": {"ionisation_energy": 8.91, "electron_affinity": 4.79}, "bottom": {"ionisation_energy": 8.91, "electron_affinity": 4.79}, "gap": 4.12}, "HSE06": {"top": {"ionisation_energy": 8.9, "electron_affinity": 4.74}, "bottom": {"ionisation_energy": 8.9, "electron_affinity": 4.74}, "gap": 4.16}}}, "r²SCAN+rVV10_structure": {"about": "Coordinations are Hoppe's effective ones, with their weighted bond lengths. An anion's charge is Bader's, with its hydrogens'. A face's anions are those down to 1.2 Å under its outer layer of cations.", "space_group_within_0.05_A": "C2/m", "its_cut_leaves_two_like_faces": true, "the_crystal": {"coordination": 4.9, "bond_A": 1.931, "bader_charge_e": 1.96, "anions": ["4 O on 3 cations at 1.89 Å, -1.30 e", "2 O on 4 cations at 2.01 Å, -1.31 e"]}, "layers_of_cations_from_the_top": {"coordination": [4.5, 4.8, 4.8, 4.5], "bond_A": [1.91, 1.925, 1.925, 1.91], "bader_charge_e": [1.93, 1.93, 1.93, 1.93]}, "each_face's_anions_and_any_foreign_ones_inside": {"top": ["3 O on 3 cations at 1.89 Å, -1.26 e", "1 O on 4 cations at 2.04 Å, -1.32 e"], "bottom": ["3 O on 3 cations at 1.89 Å, -1.26 e", "1 O on 4 cations at 2.04 Å, -1.32 e"]}, "cell_A": [[3.042, 0.0, 0.0], [1.521, 7.371, 0.0], [0.0, 0.0, 22.1]], "fractional_positions": {"O": "0.9666 0.0699 0.6842; 0.6263 0.7502 0.6530; 0.2895 0.4228 0.6489; 0.4860 0.0305 0.5821; 0.1656 0.6717 0.5578; 0.8333 0.3356 0.5502; 0.7326 0.5392 0.4498; 0.4003 0.2032 0.4422; 0.0800 0.8443 0.4179; 0.2762 0.4522 0.3510; 0.9395 0.1247 0.3470; 0.5995 0.8052 0.3158", "Ga": "0.4109 0.1813 0.6595; 0.0665 0.8698 0.6216; 0.7343 0.5327 0.6089; 0.3927 0.2168 0.5246; 0.1732 0.6580 0.4754; 0.8313 0.3423 0.3910; 0.4993 0.0051 0.3785; 0.1553 0.6937 0.3405"}}, "run_times": ["a crystal's r²SCAN+rVV10 relaxation in VASP, with steps from PET-MAD, 2 runs (10 atoms): 616 to 629 s each on 16 vCPUs (AMD EPYC).", "a search of the faces with the learned potential PET-MAD, 2 runs (20 atoms): 124 to 129 s each on 16 vCPUs (AMD EPYC).", "a film's r²SCAN+rVV10 relaxation in VASP, with steps from PET-MAD, 4 runs (20 atoms): 414 to 2,241 s each on 16 vCPUs (AMD EPYC, Intel Xeon).", "a film's single points in VASP, in r²SCAN+rVV10, r²SCAN, PBEsol and the LDA, with Bader's charges by critic2 (20 atoms): 520 s on 16 vCPUs (AMD EPYC).", "a film's one-shot HSE06 single point in VASP, after one in r²SCAN+rVV10 (20 atoms): 234 s on 16 vCPUs (AMD EPYC).", "a film's HSE06 single point in VASP, after one in r²SCAN+rVV10 (20 atoms): 2,005 s on 32 vCPUs (AMD EPYC).", "a crystal's single points in VASP, in r²SCAN+rVV10, r²SCAN, PBEsol and the LDA, with Bader's charges by critic2 (10 atoms): 376 s on 8 vCPUs (Intel Xeon).", "a crystal's one-shot HSE06 single point in VASP, after one in r²SCAN+rVV10, 2 runs (10 atoms): 211 to 464 s each on 16 vCPUs (AMD EPYC, Intel Xeon).", "a crystal's HSE06 single point in VASP, after one in r²SCAN+rVV10, 2 runs (10 atoms): 3,597 to 6,124 s each on 32 vCPUs (AMD EPYC).", "a crystal's single points in VASP, in r²SCAN+rVV10, r²SCAN, PBEsol and the LDA, with Bader's charges by critic2 (10 atoms): 281 s on 16 vCPUs (Intel Xeon)."]}